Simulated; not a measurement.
{"formula": "AgBO2", "space_group": "I-42d", "property": "Seebeck coefficient against doping and temperature", "of": {"carriers": "holes"}, "method": {"name": "Boltzmann equation at a constant relaxation time, on r²SCAN's bands with spin–orbit coupling", "program": "The DFT code and BoltzTraP2 26.3.1", "known_error": "In our only tests with gaps over 1 eV in r²SCAN, on three oxides and TiCoSb, whose gaps reach 2.2 eV, it fell short of all 14 measured coefficients, typically by a third."}, "notes": ["BoltzTraP2 interpolated the bands from 163 k-points that symmetry leaves distinct, and misses further points near the edges by about 1 meV.", "Each mass is that of one parabolic band with as many holes and the same conductivity or Seebeck coefficient.", "The values without an axis are for grains of all orientations side by side.", "While one sign of carrier conducts, the coefficient depends on how the relaxation time changes with energy, and not on its length. The second set of values has scattering in proportion to the density of states, which in doped crystals missed measurements by more, nearly always falling short, and sometimes had the wrong sign.", "Doping only moves the Fermi level in the static crystal's bands, which is crude at 10²¹ per cm³. Phonon drag and polarons are left out, and whether the crystal can be so doped or so heated isn't calculated.", "The remaining notes are on the crystal's structure and ground state.", "r²SCAN puts Cu's and Ag's filled d levels too high, so such a compound's gap is typically 0.8 to 1.5 eV too narrow, and can close."], "caution": "Some of these results are doubtful; see the notes after them.", "structure": {"cell": {"a": 4.671, "c": 6.761}, "sites": [["Ag", "4a", 0, 0, 0], ["B", "4b", 0, 0, 0.5], ["O", "8d", 0.4108, 0.25, 0.125]], "relaxed_in": "r²SCAN", "starting_structure": "a guess, made by putting other elements into a known structure and scaling its cell"}, "values": {"net_doping_per_cm3": [1e+18, 1e+19, 1e+20, 1e+21], "seebeck_coefficient_microvolt_per_K": {"300 K": [740, 542, 348, 180], "600 K": [861, 663, 465, 273], "900 K": [900, 704, 505, 308]}, "seebeck_coefficient_with_scattering_by_density_of_states_microvolt_per_K": {"300 K": [635, 437, 243, 78], "600 K": [765, 566, 369, 183], "900 K": [679, 635, 438, 245]}, "seebeck_coefficient_by_axis_microvolt_per_K": {"a": {"300 K": [746, 549, 354, 182], "600 K": [867, 669, 471, 279], "900 K": [907, 711, 512, 315]}, "c": {"300 K": [731, 533, 339, 178], "600 K": [850, 652, 454, 262], "900 K": [887, 690, 492, 295]}}, "conductivity_over_relaxation_time_1e18_per_ohm_m_s": {"300 K": [0.0088, 0.088, 0.86, 7.6], "600 K": [0.0058, 0.058, 0.58, 5.5], "900 K": [0.0045, 0.045, 0.45, 4.3]}, "conductivity_over_relaxation_time_by_axis_1e18_per_ohm_m_s": {"a": {"300 K": [0.0081, 0.081, 0.8, 7.2], "600 K": [0.0056, 0.056, 0.55, 5.3], "900 K": [0.0044, 0.044, 0.44, 4.3]}, "c": {"300 K": [0.01, 0.1, 1.0, 8.4], "600 K": [0.0063, 0.063, 0.63, 5.9], "900 K": [0.0046, 0.046, 0.46, 4.4]}}, "undoped_seebeck_coefficient_microvolt_per_K": {"900 K": -773}, "undoped_seebeck_coefficient_with_scattering_by_density_of_states_microvolt_per_K": {"900 K": -894}, "undoped_seebeck_coefficient_by_axis_microvolt_per_K": {"a": {"900 K": -782}, "c": {"900 K": -751}}, "undoped_conductivity_over_relaxation_time_1e18_per_ohm_m_s": {"900 K": 0.00055}, "undoped_conductivity_over_relaxation_time_by_axis_1e18_per_ohm_m_s": {"a": {"900 K": 0.00057}, "c": {"900 K": 0.00049}}, "undoped_carriers_of_each_sign_per_cm3": {"900 K": 9300000000000000.0}, "fermi_level_below_the_valence_band_top_eV": {"300 K": [-0.15, -0.09, -0.03, 0.04], "600 K": [-0.38, -0.27, -0.15, -0.02], "900 K": [-0.64, -0.46, -0.28, -0.1]}, "conductivity_mass_in_electron_masses": {"300 K": [3.2, 3.2, 3.3, 3.7], "600 K": [4.8, 4.8, 4.9, 5.1], "900 K": [6.3, 6.3, 6.3, 6.5]}, "seebeck_mass_in_electron_masses": {"300 K": [6.8, 6.8, 6.9, 8.1], "600 K": [8.6, 8.6, 8.6, 8.8], "900 K": [7.9, 7.9, 7.9, 7.8]}, "highest_power_factor_over_relaxation_time_1e10_W_per_m_K2_s": {"300 K": 25, "600 K": 41, "900 K": 41}, "doping_at_that_power_factor_per_cm3": {"300 K": 1e+21, "600 K": 1e+21, "900 K": 1e+21}, "seebeck_coefficient_at_that_power_factor_microvolt_per_K": {"300 K": 180, "600 K": 273, "900 K": 308}, "gap_of_these_bands_eV": 1.66}, "ground_state": {"method": "r²SCAN", "program": "dft", "energy_above_hull_meV_per_atom": 133, "magnetic_order": "none"}, "notes_on_the_results": {"notes": ["The bands have a gap of 1.66 eV, against a gap of 1.73 eV without spin–orbit coupling.", "Within 0.3 eV of their top, the valence bands have maxima at a point near k = (0.37, 0.37, 0) (4 valleys, in one spin–orbit branch), at a point near k = (0.54, 0, 0) (4 valleys, in one spin–orbit branch, 0.04 eV lower), at a point near k = (0.4, 0.4, 0) (4 valleys, in one spin–orbit branch, 0.09 eV lower), at a point near k = (0.57, 0, 0) (4 valleys, in one spin–orbit branch, 0.10 eV lower) and further off at other points. Here k is in the reciprocal axes of the conventional cell. Valleys with a barrier of under 15 meV between them count as one. Where the coupling parts the spins, a valley that is named for a point may lie beside it.", "At 900 K and light doping, the undoped crystal's own electrons and holes shrink the second set's values, which then hang on the gap.", "The undoped values hang on the gap, and the coefficient above all on the assumption that electrons and holes have the same relaxation time. At 900 K they hold only for a perfect crystal, since a real one's defects can outnumber so few carriers. At 900 K the coefficient can be tens of μV/K off, since the sums count no state over 18 kT from the Fermi level. At 300 and 600 K the gap is too wide for the sums to give them.", "The highest power factor is sought among the dopings of 10¹⁷ to 10²¹ per cm³ that give the coefficient the carriers' own sign, and leave the Fermi level within 0.5 eV of the gap. At 300, 600 and 900 K it is still rising at one of those limits.", "The remaining notes are on the crystal's structure and ground state.", "The crystal's relaxation moved far from the starting structure.", "Another structure of this formula, one from the Materials Project in space group Pbcn, lies 133 meV per atom below the crystal."]}, "run_times": {"this_property": ["r²SCAN+SOC single point with band energies, 2 runs (8 atoms, 5×5×5 k-mesh): 6 s (bands at 125 k-points) and 7 s (bands at 59 k-points) on 16 vCPUs (AMD EPYC).", "r²SCAN+SOC single point with band energies (8 atoms, 5×5×5 k-mesh, bands at 19 k-points): 20 s on 4 vCPUs (Intel Xeon).", "BoltzTraP2, band interpolation and Boltzmann transport (8 atoms, 12 bands, 163 irreducible k-points): 11 s on 4 vCPUs (Intel Xeon).", "BoltzTraP2, band interpolation and search for valleys (8 atoms, 12 bands, 163 irreducible k-points): 5 s on 4 vCPUs (Intel Xeon).", "Together these used 5.9 vCPU-minutes."]}}